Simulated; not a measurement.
{"subject": "A step of wet etching: the Ge–Ge bond of Ge(GeH₃)₂(OH)–GeH₃, attacked in water by water, helped by NH₃, with 3 further water molecules", "context": "The cluster is a free molecule that stands for one site of germanium, with no lattice to hold it. The etchant is met in ammonia and the SC-1 clean. Clusters and etchants are crossed systematically, so this needn't be a workable etch, and one step's rate isn't a film's etch rate.", "cluster_smiles": "[OH][Ge:1]([GeH3])([GeH3])[GeH3:2]", "etchant_smiles": "[OH2:3].N", "numbered_atoms": "1 is the centre, 2 leaves it, and 3 or an atom like it attacks. Protons on N, O, S and halogens are free to move, so the names are of the starting forms.", "total_charge": 0, "method": {"search": "A learned potential (OrbMol-v2), with a correction for the solvent that we fitted to DFT, searched at random for the complexes, intermediates and saddles, with protons passing directly or by way of the other molecules. It kept only paths on which the named etchant breaks the named bond, though a water may bind the centre too, and which leave the cluster's other bonds whole. So an attack by another of the molecules, on another bond or on a capping group may be faster. Most of that search ran on a quicker network that we taught to copy the potential, which then refined the lowest. All structures are closed shells, so no path by way of radicals, or of the solid's own electrons and holes, was searched.", "structures_and_vibrations": "B3LYP-D4 in PySCF, in a C-PCM continuum of water with SMD's radii (but at least 2 Å for metals), then converged the lowest candidates, followed each saddle downhill to both its ends by relaxations in short steps, and gave the vibrations, by differences of its forces. Its basis is def2-SVP on H to F, and def2-TZVP on heavier atoms without the main groups' f functions, with diffuse functions on N, chalcogens and halogens. Every structure, vibration and energy here is from DFT or beyond. ", "energies": "Final energies are single points by PySCF, in the def2-TZVPD basis with density fitting, in SMD's continuum of water at 25 °C, with SMD18's radii for Br and I and at least 2 Å for each metal. Elements past Kr have def2's scalar-relativistic core potentials, and there is no other relativity, no spin–orbit coupling and no counterpoise correction. The second continuum is C-PCM, with 1.2 times the van der Waals radii (1.32 Å for H, and at least 2.4 Å for metals) and no surface tensions. The values in a vacuum are on the same structures. There most ions with two or more negative charges don't bind their last electrons, which only the basis holds in. CCSD(T) is a composite estimate of its basis limit in a vacuum, with ωB97M-V's solvation energy added: Hartree–Fock in quadruple zeta, MP2's correlation extrapolated from triple and quadruple zeta (both by PySCF), and Psi4's DLPNO-CCSD(T) less its local MP2 in triple zeta, with its normal cut-offs, but for a tight one on pairs and looser ones on triples. The bases are jun-cc-pV(n+d)Z for H, B to F and Al to Cl, cc-pwCVnZ for the d block, and aug-cc-pwCVnZ less its highest diffuse shell for the heavier p block, with core potentials from Cu on. The d block's outer cores and the heavier p block's d shells are correlated, and other cores are frozen. On 14 small reactions of ours, the local approximation was 0.014 eV (0.6% of their mean size) from canonical CCSD(T) on average, and at most 0.04 eV (3%), and bound every complex a little too weakly.", "charges_and_bond_orders": "Charges, Wiberg's bond orders (both in intrinsic atomic orbitals) and frontier levels are ωB97M-V's in SMD. Atoms are numbered by their lines in that point's own structure, and angles are in degrees.", "free_energies": "A free energy adds to each method's energy the zero-point and thermal terms of a rigid rotor and harmonic oscillator, with Grimme's free-rotor entropy for soft modes, at 1 mol/L. Each state is the lowest arrangement that was found for it, with no symmetry number or entropy of conformers, so values are for one bond. Changes of conformer and of hydrogen bonds, the moves of protons away from an intermediate's centre or within the reactants' and products' complexes, and a metal's uptake of water are all taken to be fast.", "barriers_and_rates": "The barrier is the largest rise in free energy along the path, from the separate reactants, their complex, or any intermediate that is reached before that rise's top. B3LYP-D4, with estimated thermal terms, judges which minima off the path are so reached. But where such a minimum seemed deep enough to raise the barrier, and its way in lay within about 30 kJ/mol of that top, ωB97M-V at 25 °C settles it for all methods. Every method's barrier is along the path that is lowest by ωB97M-V, which needn't be its own lowest. Rates are Eyring's, with no tunnelling or recrossing. The continuum is that of pure water at 25 °C at every temperature, which is a rough stand-in for a hot or concentrated bath, and its own entropy is counted in the energy. Bringing molecules together costs a gas's entropy here, so a barrier from the separate reactants probably grows too fast with temperature, by roughly 15 kJ/mol in 100 K, and these rates give no reliable activation energy."}, "known_errors": "These calculations missed their check against measurements, in every method. On 31 measured rates of molecules in water, ωB97M-V's barriers are 13 kJ/mol (17%) off on average, which is over a hundredfold in rate. It orders 49 of 53 clearly different pairs of molecules' rates rightly, but its differences are about as far off as the measured ones are large. Against 19 etch rates of Si, Ge and their compounds, each taken as one site's barrier, it's 27 kJ/mol (30%) off, and orders only 16 of 21 clear pairs rightly, so it doesn't predict selectivities. Its 22 activation energies are 30 kJ/mol (51%) too low on average. No molecule tested an oxidation, fluoride's attack on Si, or any bond of Si or Ge but Si–O, and nothing tested HfO₂, ZrO₂, a low-k film or any III–V compound but AlN. For bonds of Ge, ωB97M-V rightly makes SiGe slower than Si in TMAH, but with a barrier 40 kJ/mol (46%) too high. That of Ge in H₂O₂ is 57 (83%) too high, which wrongly makes it slower than Si there, though it really etches far faster. Water's own path also runs in such a bath, so a barrier above water's doesn't mean that this etchant slows the step. In our own tests, three new searches in place of the one, with an earlier and less thorough way of following them up, moved 102 barriers by 4 kJ/mol (6%) on average, 13 of them by over 10, and by at most 26. Converging and vibrating the structures again in a triple-zeta basis on every atom moved 21 smaller cases' barriers by 1.2 kJ/mol (1.4%) on average, and by at most 4. The forces leave out the grid's response. Adding it, on a finer grid, moved 34 structures' free energies by 0.3 kJ/mol on average (0.4% of a typical barrier), and by at most 3.", "separate_reactants": {"about": "The zero of every level is the cluster alone at 1 mol/L, and the etchant together with its waters at 1 mol/L, each in the continuum.", "cluster": {"centre": "Ge2", "centre's_charge": 0.46, "centre's_neighbours": [{"atoms": "Ge2–Ge5", "group": "GeH₃, which leaves", "length_ang": 2.448, "bond_order": 0.95, "charge": 0.26}, {"atoms": "Ge2–O1", "group": "OH", "length_ang": 1.853, "bond_order": 0.73, "charge": -0.89, "hydrogen_bonds_accepted": 0, "angle_from_the_leaving_atom": 108}, {"atoms": "Ge2–Ge3", "group": "GeH₃", "length_ang": 2.44, "bond_order": 0.97, "charge": 0.28, "angle_from_the_leaving_atom": 113}, {"atoms": "Ge2–Ge4", "group": "GeH₃", "length_ang": 2.448, "bond_order": 0.95, "charge": 0.26, "angle_from_the_leaving_atom": 112}], "highest_filled_eV": -8.948, "lowest_empty_eV": 0.971}, "etchant_with_its_waters": {"molecules": "NH₃ + 4 H₂O", "highest_filled_eV": -10.638, "imaginary_modes_counted_as_real_per_cm": ["34i"]}}, "mechanism": "associative: the centre takes a new group, and the bond breaks afterwards", "lowest_path_found": [{"point": "the reactants' complex", "molecules": "Ge₄H₁₀O + NH₃ + 4 H₂O", "free_energy_at_25_C_kJ_per_mol": {"ωB97M-V": 18.7, "PBE0-D3(BJ)": 12.5, "r²SCAN-D4": 14.9, "LC-ωPBE-D3(BJ)": 14.6, "ωB97M-V in C-PCM": 27.3}, "energy_without_thermal_terms_by_ωB97M-V_kJ_per_mol": -43.2, "centre": "Ge2", "centre's_charge": 0.42, "centre's_neighbours": [{"atoms": "Ge2–Ge5", "group": "GeH₃, which leaves", "length_ang": 2.441, "bond_order": 0.97, "charge": 0.28}, {"atoms": "Ge2–O1", "group": "OH", "length_ang": 1.855, "bond_order": 0.71, "charge": -0.81, "hydrogen_bonds_accepted": 2, "angle_from_the_leaving_atom": 105}, {"atoms": "Ge2–Ge3", "group": "GeH₃", "length_ang": 2.444, "bond_order": 0.96, "charge": 0.27, "angle_from_the_leaving_atom": 113}, {"atoms": "Ge2–Ge4", "group": "GeH₃", "length_ang": 2.445, "bond_order": 0.96, "charge": 0.27, "angle_from_the_leaving_atom": 113}]}, {"point": "saddle 1", "what": "Between the two ends of its descents, Ge2–O10 forms and H23 moves from O10 to N7.", "unstable_mode_per_cm": "188i", "that_mode_mostly_changes": ["O10–H23", "N7–H23"], "free_energy_at_25_C_kJ_per_mol": {"ωB97M-V": 52.9, "PBE0-D3(BJ)": 49.6, "r²SCAN-D4": 44.4, "LC-ωPBE-D3(BJ)": 48.2, "ωB97M-V in C-PCM": 55.1}, "energy_without_thermal_terms_by_ωB97M-V_kJ_per_mol": -3.7, "note": "By ωB97M-V, with the thermal terms, it lies under a neighbouring minimum, and so is no barrier from that side.", "centre": "Ge2", "centre's_charge": 0.44, "centre's_neighbours": [{"atoms": "Ge2–Ge5", "group": "GeH₃, which leaves", "length_ang": 2.442, "bond_order": 0.96, "charge": 0.26}, {"atoms": "Ge2–O1", "group": "OH", "length_ang": 1.925, "bond_order": 0.59, "charge": -0.88, "hydrogen_bonds_accepted": 1, "angle_from_the_leaving_atom": 100}, {"atoms": "Ge2–Ge3", "group": "GeH₃", "length_ang": 2.436, "bond_order": 0.96, "charge": 0.28, "angle_from_the_leaving_atom": 117}, {"atoms": "Ge2–Ge4", "group": "GeH₃", "length_ang": 2.431, "bond_order": 0.97, "charge": 0.28, "angle_from_the_leaving_atom": 116}, {"atoms": "Ge2–O10", "group": "OH", "length_ang": 2.559, "bond_order": 0.16, "charge": -0.86, "hydrogen_bonds_accepted": 2, "angle_from_the_leaving_atom": 81}], "other_changing_bonds": [{"atoms": "N7–H23", "length_ang": 1.169, "bond_order": 0.57}, {"atoms": "O10–H23", "length_ang": 1.366, "bond_order": 0.3}], "other_imaginary_modes_counted_as_real_per_cm": ["64i"]}, {"point": "intermediate 1", "what": "an adduct", "molecules": "Ge₄H₁₁O₂⁻ + NH₄⁺ + 3 H₂O", "free_energy_at_25_C_kJ_per_mol": {"ωB97M-V": 65.4, "PBE0-D3(BJ)": 66.2, "r²SCAN-D4": 58.6, "LC-ωPBE-D3(BJ)": 64.0, "ωB97M-V in C-PCM": 67.2}, "energy_without_thermal_terms_by_ωB97M-V_kJ_per_mol": -6.1, "centre": "Ge2", "centre's_charge": 0.45, "centre's_neighbours": [{"atoms": "Ge2–Ge5", "group": "GeH₃, which leaves", "length_ang": 2.445, "bond_order": 0.95, "charge": 0.25}, {"atoms": "Ge2–O1", "group": "OH", "length_ang": 2.011, "bond_order": 0.48, "charge": -0.91, "hydrogen_bonds_accepted": 1, "angle_from_the_leaving_atom": 95}, {"atoms": "Ge2–Ge3", "group": "GeH₃", "length_ang": 2.443, "bond_order": 0.96, "charge": 0.27, "angle_from_the_leaving_atom": 130}, {"atoms": "Ge2–Ge4", "group": "GeH₃", "length_ang": 2.442, "bond_order": 0.96, "charge": 0.26, "angle_from_the_leaving_atom": 114}, {"atoms": "Ge2–O6", "group": "OH", "length_ang": 2.241, "bond_order": 0.31, "charge": -0.88, "hydrogen_bonds_accepted": 2, "angle_from_the_leaving_atom": 86}]}, {"point": "saddle 2", "what": "Between the two ends of its descents, Ge2–Ge5 breaks.", "unstable_mode_per_cm": "43i", "that_mode_mostly_changes": ["Ge2–Ge5"], "free_energy_at_25_C_kJ_per_mol": {"ωB97M-V": 103.3, "PBE0-D3(BJ)": 99.2, "r²SCAN-D4": 94.4, "LC-ωPBE-D3(BJ)": 113.7, "ωB97M-V in C-PCM": 100.6}, "energy_without_thermal_terms_by_ωB97M-V_kJ_per_mol": 35.3, "centre": "Ge2", "centre's_charge": 0.79, "centre's_neighbours": [{"atoms": "Ge2–Ge5", "group": "GeH₃, which leaves", "length_ang": 3.092, "bond_order": 0.33, "charge": -0.29}, {"atoms": "Ge2–O1", "group": "OH", "length_ang": 1.876, "bond_order": 0.64, "charge": -0.8, "hydrogen_bonds_accepted": 2, "angle_from_the_leaving_atom": 82}, {"atoms": "Ge2–Ge3", "group": "GeH₃", "length_ang": 2.437, "bond_order": 0.94, "charge": 0.26, "angle_from_the_leaving_atom": 83}, {"atoms": "Ge2–Ge4", "group": "GeH₃", "length_ang": 2.439, "bond_order": 0.94, "charge": 0.26, "angle_from_the_leaving_atom": 83}, {"atoms": "Ge2–O6", "group": "OH", "length_ang": 1.897, "bond_order": 0.61, "charge": -0.88, "hydrogen_bonds_accepted": 1, "angle_from_the_leaving_atom": 174}]}, {"point": "intermediate 2", "what": "an intermediate with the bond broken and a new group on the centre", "molecules": "Ge₃H₈O₂ + GeH₃⁻ + NH₄⁺ + 3 H₂O", "free_energy_at_25_C_kJ_per_mol": {"ωB97M-V": 92.0, "PBE0-D3(BJ)": 89.9, "r²SCAN-D4": 84.9, "LC-ωPBE-D3(BJ)": 106.2, "ωB97M-V in C-PCM": 95.0}, "energy_without_thermal_terms_by_ωB97M-V_kJ_per_mol": 21.7, "centre": "Ge2", "centre's_charge": 0.89, "centre's_neighbours": [{"atoms": "Ge2–Ge5", "group": "GeH₃, which leaves", "length_ang": 4.377, "bond_order": 0, "charge": -0.39}, {"atoms": "Ge2–O1", "group": "OH", "length_ang": 1.833, "bond_order": 0.73, "charge": -0.84, "hydrogen_bonds_accepted": 1, "angle_from_the_leaving_atom": 45}, {"atoms": "Ge2–Ge3", "group": "GeH₃", "length_ang": 2.442, "bond_order": 0.94, "charge": 0.27, "angle_from_the_leaving_atom": 147}, {"atoms": "Ge2–Ge4", "group": "GeH₃", "length_ang": 2.442, "bond_order": 0.95, "charge": 0.27, "angle_from_the_leaving_atom": 71}, {"atoms": "Ge2–O10", "group": "OH", "length_ang": 1.834, "bond_order": 0.73, "charge": -0.86, "hydrogen_bonds_accepted": 1, "angle_from_the_leaving_atom": 94}]}, {"point": "saddle 3", "what": "Between the two ends of its descents, H11 moves from O1 to Ge5.", "unstable_mode_per_cm": "1392i", "that_mode_mostly_changes": ["O1–H11", "Ge5–H11"], "free_energy_at_25_C_kJ_per_mol": {"ωB97M-V": 118.0, "PBE0-D3(BJ)": 108.9, "r²SCAN-D4": 93.0, "LC-ωPBE-D3(BJ)": 119.8, "ωB97M-V in C-PCM": 119.2}, "energy_without_thermal_terms_by_ωB97M-V_kJ_per_mol": 63.9, "centre": "Ge2", "centre's_charge": 0.89, "centre's_neighbours": [{"atoms": "Ge2–Ge5", "group": "GeH₄, which leaves", "length_ang": 4.2, "bond_order": 0, "charge": -0.07}, {"atoms": "Ge2–O1", "group": "O", "length_ang": 1.794, "bond_order": 0.82, "charge": -0.9, "hydrogen_bonds_accepted": 3, "angle_from_the_leaving_atom": 42}, {"atoms": "Ge2–Ge3", "group": "GeH₃", "length_ang": 2.443, "bond_order": 0.94, "charge": 0.25, "angle_from_the_leaving_atom": 128}, {"atoms": "Ge2–Ge4", "group": "GeH₃", "length_ang": 2.449, "bond_order": 0.93, "charge": 0.24, "angle_from_the_leaving_atom": 69}, {"atoms": "Ge2–O10", "group": "OH", "length_ang": 1.85, "bond_order": 0.7, "charge": -0.86, "hydrogen_bonds_accepted": 1, "angle_from_the_leaving_atom": 124}], "other_changing_bonds": [{"atoms": "O1–H11", "length_ang": 1.304, "bond_order": 0.34}, {"atoms": "Ge5–H11", "length_ang": 1.793, "bond_order": 0.61}]}, {"point": "the products' complex", "molecules": "Ge₃H₈O₂ + GeH₄ + NH₃ + 3 H₂O", "free_energy_at_25_C_kJ_per_mol": {"ωB97M-V": 17.2, "PBE0-D3(BJ)": 28.7, "r²SCAN-D4": 19.1, "LC-ωPBE-D3(BJ)": 17.3, "ωB97M-V in C-PCM": 19.2}, "energy_without_thermal_terms_by_ωB97M-V_kJ_per_mol": -33.0, "centre": "Ge2", "centre's_charge": 0.89, "centre's_neighbours": [{"atoms": "Ge2–Ge5", "group": "GeH₄, which leaves", "length_ang": 4.066, "bond_order": 0, "charge": 0.39}, {"atoms": "Ge2–O1", "group": "OH", "length_ang": 1.821, "bond_order": 0.75, "charge": -0.86, "hydrogen_bonds_accepted": 1}, {"atoms": "Ge2–Ge3", "group": "GeH₃", "length_ang": 2.446, "bond_order": 0.94, "charge": 0.26}, {"atoms": "Ge2–Ge4", "group": "GeH₃", "length_ang": 2.446, "bond_order": 0.94, "charge": 0.26}, {"atoms": "Ge2–O9", "group": "OH", "length_ang": 1.835, "bond_order": 0.73, "charge": -0.86, "hydrogen_bonds_accepted": 1}]}], "barrier": {"at_25_C_kJ_per_mol": {"ωB97M-V": 118.0, "PBE0-D3(BJ)": 108.9, "r²SCAN-D4": 94.4, "LC-ωPBE-D3(BJ)": 119.8, "ωB97M-V in C-PCM": 119.2}, "range_over_the_methods_kJ_per_mol": 25.4, "that_range_as_percent_of_ωB97M-V's_barrier": 22, "by_ωB97M-V_it_runs": "from the separate reactants to saddle 3", "its_parts_by_ωB97M-V_kJ_per_mol": {"energy_in_a_vacuum": 77.5, "the_continuum": -13.6, "zero_point_energy": -3.9, "thermal_enthalpy": -2.6, "minus_T_times_entropy": 60.5}, "the_same_rise_by_the_structures'_B3LYP-D4_kJ_per_mol": 115.0}, "rates": [{"celsius": 25, "barrier_by_ωB97M-V_kJ_per_mol": 118.0, "log10_of_the_rate_per_second_with_1_mol_per_L_of_etchant": {"ωB97M-V": -7.9, "PBE0-D3(BJ)": -6.3, "r²SCAN-D4": -3.7, "LC-ωPBE-D3(BJ)": -8.2, "ωB97M-V in C-PCM": -8.1}, "log10_of_the_dilute_rate_constant_from_the_separate_reactants_by_ωB97M-V_L_per_mol_s": -7.9}, {"celsius": 80, "barrier_by_ωB97M-V_kJ_per_mol": 129.4, "log10_of_the_rate_per_second_with_1_mol_per_L_of_etchant": {"ωB97M-V": -6.3, "PBE0-D3(BJ)": -4.9, "r²SCAN-D4": -2.8, "LC-ωPBE-D3(BJ)": -6.5, "ωB97M-V in C-PCM": -6.5}}], "net_reaction": {"about": "That bond's reaction with the neutral reagent, between separate molecules in the continuum with no explicit water, each at 1 mol/L but for water, which is pure. Against eight measured equilibria, ωB97M-V's net reactions are 28 kJ/mol (109%) too favourable for the four in which HF replaces a borate's OH, and 6 (47%) off on average for the rest.", "smiles": "O + [OH][Ge]([GeH3])([GeH3])[GeH3] >> [GeH4] + [OH][Ge]([OH])([GeH3])[GeH3]", "free_energy_at_25_C_kJ_per_mol": {"ωB97M-V": -13.0, "PBE0-D3(BJ)": 0.5, "r²SCAN-D4": -11.3, "LC-ωPBE-D3(BJ)": -7.6, "CCSD(T)": -5.7, "ωB97M-V in C-PCM": -12.5}, "energy_without_thermal_terms_by_ωB97M-V_kJ_per_mol": 6.0}, "other_saddles_or_held_points": {"about": "These are the structures' own B3LYP-D4 energies, with no thermal terms, above the reactants' complex. None is on the paths above.", "list": [{"between": ["the reactants' complex", "intermediate 2"], "is_a_saddle": true, "energy_kJ_per_mol": 93.1, "changing_bonds_ang": ["Ge–Ge 3.72"]}, {"between": ["intermediate 2", "an intermediate with the bond broken and a new group on the centre"], "is_a_saddle": true, "energy_kJ_per_mol": 129.0, "changing_bonds_ang": ["O–H 1.20", "O–H 1.22"]}, {"between": ["the products' complex", "an intermediate with the bond broken and a new group on the centre"], "is_a_saddle": true, "energy_kJ_per_mol": 132.8, "changing_bonds_ang": ["O–H 1.15", "Ge–H 1.95"]}, {"between": ["an intermediate with the bond broken and a new group on the centre", "an intermediate with the bond broken and a new group on the centre"], "is_a_saddle": true, "energy_kJ_per_mol": 133.5, "changing_bonds_ang": ["N–H 1.27", "O–H 1.23"]}, {"between": ["the products' complex", "an intermediate with the bond broken and a new group on the centre"], "is_a_saddle": true, "energy_kJ_per_mol": 134.4, "changing_bonds_ang": ["O–H 1.19", "Ge–H 1.91"]}]}, "starts_in_the_search": 9983, "series": ["Ge–GeH₃, with OH or GeH₃ on the centre, in which what changes is the number of GeH₃ groups on the centre", "Ge(OH)–GeH₃, with SiH₃ or GeH₃ on the centre, in which what changes is the number of GeH₃ groups on the centre", "M(OH) with three M′H₃ groups, one of which leaves, in which what changes is the elements M and M′", "Ge(GeH₃)₂(OH)–GeH₃ with each etchant"], "structures_ang": {"the separate cluster": ["O 1.808 0.984 -0.810", "Ge 0.306 0.133 -0.140", "Ge 0.783 -2.222 -0.567", "Ge 0.159 0.662 2.246", "Ge -1.631 0.958 -1.389", "H 1.740 1.945 -0.694", "H 2.061 -2.662 0.175", "H -0.398 -3.080 -0.070", "H 0.976 -2.472 -2.077", "H 1.419 0.174 2.992", "H 0.029 2.186 2.452", "H -1.077 -0.023 2.864", "H -1.779 2.484 -1.209", "H -2.918 0.277 -0.878", "H -1.479 0.656 -2.895"], "the reactants' complex": ["O 0.588 -0.550 -0.059", "Ge -1.205 -0.343 0.369", "Ge -1.510 -1.512 2.494", "Ge -2.439 -1.337 -1.492", "Ge -1.521 2.072 0.544", "O 0.968 0.435 -2.533", "N 1.143 -3.194 -0.026", "O 2.949 2.979 0.382", "O 2.156 0.672 1.766", "O 1.330 3.074 -1.914", "H 0.826 -1.540 -0.058", "H -1.216 -3.018 2.329", "H -2.959 -1.346 2.998", "H -0.549 -0.939 3.556", "H -2.135 -2.846 -1.598", "H -2.023 -0.662 -2.817", "H -3.959 -1.153 -1.303", "H -0.390 2.710 1.374", "H -1.547 2.728 -0.852", "H -2.869 2.352 1.237", "H 0.852 0.039 -1.627", "H 0.460 3.407 -1.644", "H 0.301 -3.720 -0.275", "H 1.421 -3.511 0.906", "H 1.878 -3.490 -0.671", "H 0.123 0.267 -2.979", "H 2.369 3.006 -0.412", "H 1.577 0.206 1.105", "H 1.559 0.897 2.495", "H 2.658 2.182 0.880", "H 1.165 2.132 -2.173"], "saddle 1": ["O -0.734 -1.335 2.982", "Ge -0.141 -0.974 1.186", "Ge 2.192 -1.673 1.263", "Ge -1.722 -2.421 0.039", "Ge -0.578 1.425 1.060", "O 0.532 2.986 -2.856", "N 2.406 1.071 -1.593", "O -1.181 0.860 -2.580", "O -3.285 -0.411 3.112", "O 0.530 -0.594 -1.253", "H -0.190 -0.857 3.626", "H 3.134 -0.489 0.958", "H 2.465 -2.779 0.221", "H 2.567 -2.228 2.658", "H -2.563 -3.249 1.038", "H -2.690 -1.585 -0.823", "H -0.982 -3.404 -0.893", "H -0.739 1.996 2.489", "H -1.891 1.708 0.297", "H 0.554 2.208 0.364", "H 1.949 1.882 -2.044", "H 0.267 3.669 -2.222", "H 1.587 0.253 -1.430", "H 3.163 0.733 -2.192", "H 2.807 1.366 -0.699", "H -0.556 0.244 -2.068", "H -1.882 1.079 -1.948", "H -3.260 0.433 2.638", "H -2.347 -0.735 3.090", "H 0.733 -1.447 -1.663", "H -0.147 2.269 -2.755"], "intermediate 1": ["O -1.294 -2.035 1.085", "Ge 0.123 -0.641 0.787", "Ge -1.612 1.070 0.960", "Ge 1.386 -1.054 2.836", "Ge 1.079 -1.717 -1.189", "O 1.505 1.061 0.323", "N 0.565 1.935 -2.003", "O -1.882 0.511 -2.532", "O -2.491 -1.897 -1.303", "O 1.443 2.688 2.415", "H -0.891 -2.909 1.203", "H -2.978 0.552 0.462", "H -1.781 1.431 2.454", "H -1.287 2.375 0.206", "H 2.905 -0.872 2.613", "H 1.156 -2.489 3.368", "H 0.967 -0.076 3.960", "H 2.622 -1.734 -1.059", "H 0.748 -0.999 -2.514", "H 0.605 -3.184 -1.319", "H -2.067 -2.004 -0.400", "H 2.411 0.730 0.236", "H 0.346 2.934 -1.951", "H -0.309 1.402 -2.201", "H 1.232 1.784 -2.765", "H -1.953 0.313 -3.477", "H -2.064 -0.351 -2.080", "H 0.994 1.599 -1.061", "H -2.120 -2.615 -1.836", "H 1.471 2.066 1.626", "H 1.169 2.125 3.154"], "saddle 2": ["O -0.543 -0.738 0.846", "Ge 0.346 0.730 0.089", "Ge 2.745 0.388 -0.178", "Ge -0.850 2.839 0.361", "Ge 1.134 1.238 3.036", "O -0.167 0.225 -1.665", "N 0.815 -2.160 -2.441", "O -3.236 -0.541 0.453", "O 0.750 -3.080 0.231", "O -2.943 0.577 -2.024", "H -0.430 -0.675 1.809", "H 3.118 0.083 -1.648", "H 3.184 -0.802 0.698", "H 3.501 1.650 0.279", "H -1.413 3.362 -0.981", "H 0.104 3.896 0.950", "H -2.022 2.625 1.340", "H 0.112 1.749 4.144", "H 2.207 2.396 3.219", "H 1.868 0.151 3.938", "H 0.399 -1.200 -2.226", "H -1.128 0.348 -1.832", "H 1.744 -2.057 -2.860", "H 0.212 -2.681 -3.085", "H 0.889 -2.666 -1.530", "H -2.266 -0.629 0.637", "H -3.556 0.104 1.102", "H 1.617 -3.028 0.661", "H 0.285 -2.248 0.500", "H -3.155 0.172 -1.146", "H -3.323 -0.027 -2.678"], "intermediate 2": ["O 0.165 1.468 0.426", "Ge 1.287 0.260 1.228", "Ge 1.297 0.932 3.576", "Ge 3.325 -0.012 -0.090", "Ge 0.448 1.414 -2.910", "O -1.963 -1.221 2.398", "N -0.362 -1.923 -1.514", "O -2.645 -0.285 -1.859", "O -2.430 0.845 0.656", "O 0.446 -1.363 1.074", "H 0.316 1.519 -0.561", "H 2.112 2.228 3.735", "H 1.934 -0.181 4.428", "H -0.151 1.175 4.042", "H 3.022 -0.873 -1.329", "H 4.391 -0.715 0.774", "H 3.849 1.367 -0.525", "H 0.901 -0.021 -3.469", "H -1.027 1.315 -3.551", "H 1.057 2.231 -4.143", "H -0.393 -1.387 1.600", "H -2.553 -1.961 2.192", "H -0.025 -1.755 -0.529", "H 0.330 -1.555 -2.180", "H -1.261 -1.405 -1.659", "H -2.953 1.624 0.898", "H -2.648 0.172 -0.984", "H -2.269 -0.479 1.821", "H -1.482 1.155 0.600", "H -2.223 0.352 -2.466", "H -0.496 -2.924 -1.679"], "saddle 3": ["O -0.071 -0.196 -0.919", "Ge 0.844 -0.676 0.548", "Ge 3.241 -0.620 0.076", "Ge -0.169 -2.650 1.585", "Ge -2.258 -2.179 -1.851", "O -2.022 1.564 -0.364", "N 1.229 3.019 0.299", "O 1.126 1.773 -2.223", "O -2.087 0.813 2.260", "O 0.650 0.724 1.742", "H -0.969 -1.053 -1.317", "H 4.051 -1.252 1.225", "H 3.536 -1.394 -1.224", "H 3.693 0.844 -0.102", "H -1.624 -2.343 1.994", "H -0.164 -3.842 0.608", "H 0.628 -3.038 2.848", "H -3.332 -2.584 -0.776", "H -1.817 -3.598 -2.365", "H -3.192 -1.722 -3.032", "H -2.773 1.297 -0.915", "H -0.287 0.776 2.048", "H 0.509 3.743 0.390", "H 1.254 2.664 -0.688", "H 2.138 3.418 0.551", "H -1.291 0.924 -0.599", "H 0.689 0.972 -1.803", "H -2.326 -0.127 2.282", "H -2.198 1.078 1.312", "H 1.993 1.461 -2.524", "H 1.002 2.206 0.932"], "the products' complex": ["O -0.054 0.340 -0.917", "Ge 0.431 -0.263 0.731", "Ge -1.180 -1.890 1.591", "Ge 2.817 -0.762 0.530", "Ge -0.046 -2.913 -2.316", "O 1.483 2.424 -1.622", "N -2.712 0.832 -0.923", "O 2.017 3.079 0.981", "O 0.208 1.174 1.850", "O -2.446 1.794 2.112", "H -1.054 0.518 -0.971", "H -2.551 -1.689 0.922", "H -1.322 -1.687 3.112", "H -0.685 -3.321 1.316", "H 3.089 -2.232 0.899", "H 3.614 0.152 1.481", "H 3.273 -0.510 -0.919", "H 1.022 -2.782 -1.218", "H 0.274 -1.941 -3.465", "H -0.046 -4.356 -2.856", "H 2.237 2.067 -2.114", "H -2.790 1.077 2.666", "H -3.288 -0.004 -1.044", "H -3.066 1.536 -1.574", "H -2.878 1.181 0.027", "H 0.904 1.637 -1.425", "H 1.915 2.874 0.016", "H -1.429 -2.587 -1.731", "H 0.839 1.898 1.612", "H 2.899 2.752 1.213", "H -1.478 1.601 2.033"]}, "run_times": ["search by a learned potential (OrbMol-v2) plus a model of solvation (31 atoms): 811 s on 32 vCPUs (Intel Xeon).", "convergence of saddles, with the descents to their ends, by B3LYP-D4 in C-PCM water, in PySCF, 8 runs (31 atoms): 844 to 2,991 s each on 16 vCPUs (AMD EPYC, Intel Xeon).", "relaxation of the lowest candidates by B3LYP-D4 in C-PCM water, in PySCF, 4 runs (31 atoms): 598 to 1,260 s each on 16 vCPUs (AMD EPYC, Intel Xeon).", "vibrations by B3LYP-D4 in C-PCM water, in PySCF, 7 runs (31 atoms): 1,212 to 2,183 s each on 32 vCPUs (AMD EPYC, Intel Xeon).", "def2-TZVPD single points in PySCF, in four functionals in SMD water, and in ωB97M-V also in C-PCM and a vacuum, 12 runs (31 atoms): 931 to 1,505 s each on 8 vCPUs (AMD EPYC, Intel Xeon).", "search by a learned potential (OrbMol-v2) plus a model of solvation, 3 runs (13 to 16 atoms): 31 to 433 s each on 16 vCPUs (AMD EPYC, Intel Xeon).", "relaxation of the lowest candidates by B3LYP-D4 in C-PCM water, in PySCF (15 atoms): 80 s on 8 vCPUs (AMD EPYC).", "vibrations by B3LYP-D4 in C-PCM water, in PySCF, 2 runs (13 to 15 atoms): 180 to 257 s each on 16 vCPUs (AMD EPYC, Intel Xeon).", "relaxation of the lowest candidates by B3LYP-D4 in C-PCM water, in PySCF, 4 runs (3 to 16 atoms): 17 to 264 s each on 4 vCPUs (AMD EPYC).", "vibrations by B3LYP-D4 in C-PCM water, in PySCF, 3 runs (3 to 16 atoms): 7 to 267 s each on 4 vCPUs (AMD EPYC).", "search by a learned potential (OrbMol-v2) plus a model of solvation, 2 runs (3 to 5 atoms): 10 to 15 s each on 4 vCPUs (AMD EPYC).", "def2-TZVPD single points in PySCF, in four functionals in SMD water, and in ωB97M-V also in C-PCM and a vacuum, 5 runs (3 to 16 atoms): 18 to 275 s each on 4 vCPUs (AMD EPYC)."]}